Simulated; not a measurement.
{"formula": "LaSc2Zn3", "space_group": "P4/mmm", "property": "magnetic ground state among collinear orders", "method": {"name": "r²SCAN", "program": "dft", "known_error": "On metals with no moment on V to Ni or in an f shell in our tests, it told rightly whether a magnet has a net moment or is an antiferromagnet in 4 of 7, gave moments to 7 of 18 that have no magnetic order, and made weak magnets' moments several times too large. Its competing phases and elements may have used any of our builds. Put on one zero, their energies agreed within 0.13 meV per atom in nine of ten, but about one magnetic run in fifty ended in another state."}, "notes": ["The moments are spins alone, and a site's is that within a sphere whose radius is about 0.4 of its atom's shortest bond.", "The polarisation is averaged over about 0.1 eV."], "caution": "Some of these results are doubtful; see the notes after them.", "structure": {"cell": {"a": 3.434, "c": 10.601}, "sites": [["La", "1a", 0, 0, 0], ["Sc", "2g", 0, 0, 0.3471], ["Zn", "1d", 0.5, 0.5, 0.5], ["Zn", "2h", 0.5, 0.5, 0.2056]], "relaxed_in": "r²SCAN", "starting_structure": "a calculated one from the Alexandria database"}, "values": {"magnetic_order": "ferromagnetic", "kind_of_order_is_decided_in_this_method": false, "net_moment_μB_per_formula_unit": 0.48, "magnetisation_T": 0.045, "site_moments_μB": {"La": 0.12, "Sc": 0.06}, "spin_polarisation_at_fermi_level_percent": 7, "list_of_orders": [{"order": "parallel spins", "energy_meV_per_magnetic_atom": 0}, {"order": "no moments", "energy_meV_per_magnetic_atom": 1.7}]}, "ground_state": {"method": "r²SCAN", "program": "dft", "energy_above_hull_meV_per_atom": 29}, "notes_on_the_results": {"notes": ["By their coarse meshes of k-points, the list's energies can be several meV off.", "The magnetic order is undecided, since the lowest states are too close to rank with confidence. One of them has no moments, and the values are for another. DFT often gives a metal weak moments that the real one lacks, so this one's may not be real.", "No state is clearly lower than this one, of those found from eight collinear starts. The list's distances and energies, per La or Sc atom, are from rougher runs with fewer k-points, on the structure relaxed from parallel spins. With the full k-points, and relaxed only where that promised a gain, the best other state lies 2.3 meV per La or Sc atom higher. One rougher run, whose opposed spins are slight within the atomic spheres, ended 2.9 meV per La or Sc atom above parallel spins, and isn't counted among the other states."]}}